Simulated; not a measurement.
{"formula": "CaRuPdGe2", "space_group": "I-4m2", "property": "relaxed structure and formation energy", "method": {"name": "r²SCAN", "program": "dft", "known_error": "On alloys and other crystals with few anions or none in our tests, it missed measured formation enthalpies by 0.05 eV per atom and volumes by 1.5% on average. Its competing phases and elements may have used any of our builds. Put on one zero, their energies agreed within 0.13 meV per atom in nine of ten, but about one magnetic run in fifty ended in another state."}, "notes": ["A learned potential took the relaxation's first steps, and DFT finished it. No distortion of lower symmetry was looked for, except any that an order of spins or orbitals brings, so the crystal may be unstable against one.", "The hull is built from a list of measured and predicted phases of these elements, in the same method. Most of those were relaxed by a learned potential and then loosely by DFT, which in a few left the potential's cell as it was.", "In our tests the cohesive energies of 22 transition metals missed by 0.4 eV per atom on average, and a compound carries its elements' errors in proportion.", "The states at the Fermi level are averaged over about 0.1 eV.", "Our list of phases has no other structure of this formula, so none was compared."], "values": {"formation_energy_eV_per_atom": -0.663, "energy_above_hull_meV_per_atom": 0, "cohesive_energy_eV_per_atom": 4.71, "band_gap_eV": 0.0, "states_at_fermi_level_per_eV_per_atom": 0.3, "unenhanced_sommerfeld_coefficient_mJ_per_K2_per_mol_of_atoms": 0.71, "density_g_per_cm3": 7.18, "volume_Å3_per_atom": 18.16, "magnetic_order": "none", "dimensions_of_bonding": 3, "is_polar": false, "nearest_neighbours_Å": {"Pd–Ge": 2.46, "Ru–Ge": 2.46, "Ca–Ge": 3.22}, "neighbours": {"Ca": "8 Ge at 3.22 Å, 4 Ru at 3.35 Å and 4 Pd at 3.35 Å", "Ru": "4 Ge at 2.46 Å, 4 Pd at 2.94 Å and 4 Ca at 3.35 Å", "Pd": "4 Ge at 2.46 Å, 4 Ru at 2.94 Å and 4 Ca at 3.35 Å", "Ge": "2 Ru at 2.46 Å, 2 Pd at 2.46 Å, 1 Ge at 2.62 Å and 4 Ca at 3.22 Å"}, "lowest_mixture_of_other_formulas": [{"formula": "CaPd2Ge2", "space_group": "I4/mmm", "share_of_atoms": 0.5, "formation_energy_eV_per_atom": -0.729, "structure_is_from": "the Materials Project"}, {"formula": "CaRu2Ge2", "space_group": "I4/mmm", "share_of_atoms": 0.5, "formation_energy_eV_per_atom": -0.56, "structure_is_from": "the Materials Project"}], "energy_above_that_mixture_meV_per_atom": -18}, "structure": {"cell": {"a": 4.155, "c": 10.521}, "sites": [["Ca", "2a", 0, 0, 0], ["Ru", "2c", 0, 0.5, 0.25], ["Pd", "2d", 0, 0.5, 0.75], ["Ge", "4e", 0, 0, 0.3753]], "relaxed_in": "r²SCAN", "before_relaxation": {"source": "a calculated one from the Alexandria database", "space_group": "I-4m2", "cell": {"a": 4.195, "c": 10.58}, "sites": [["Ca", "2a", 0, 0, 0], ["Ru", "2c", 0, 0.5, 0.25], ["Pd", "2d", 0, 0.5, 0.75], ["Ge", "4e", 0, 0, 0.3754]]}}, "notes_on_the_results": {"notes": ["The formation energy is relative to fcc Ca, hcp Ru, fcc Pd (ferromagnetic in r²SCAN, unlike the real metal; the moments lower that metal by about 10 meV per Pd atom) and diamond Ge.", "No lower state came from starting with parallel or opposed spins."]}, "run_times": {"relaxation_and_ground_state": ["The learned potential PET-MAD, first guess at the structure, which DFT may not use (5 atoms): 10 s on 4 vCPUs (Intel Xeon).", "r²SCAN single point, 10 runs: from 11 s (5 atoms, 576 k-points, light settings) to 54 s (10 atoms, 200 k-points, spin-polarised, light settings) on 4 vCPUs (Intel Xeon), summing to 3.7 min.", "r²SCAN single point (10 atoms, 288 k-points, spin-polarised, light settings): 10 s on 16 vCPUs (AMD EPYC).", "r²SCAN relaxation, 2 runs (5 atoms): 27 s (400 k-points, 6 steps) and 43 s (972 k-points, 5 steps) on 4 vCPUs (Intel Xeon).", "r²SCAN single point with band energies (5 atoms, 512 k-points, bands at 210 k-points): 42 s on 4 vCPUs (Intel Xeon).", "Together these used 26 vCPU-minutes."]}}